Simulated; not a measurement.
{"formula": "TaAsO4", "space_group": "C2/m", "property": "one free layer's structure and bands, and the energy to peel it off the crystal", "method": {"name": "r²SCAN+rVV10, with HSE06 for the gap that is marked so", "program": "dft", "known_error": "In our tests its exfoliation energies lay within the wide scatter of measurements for three crystals and 35% under the one measurement for a fourth, the gaps of 11 monolayers were on average a fifth narrower than tunnelling spectra give on a substrate (which itself narrows them), and the ionisation energies of three dichalcogenides were within 0.15 eV of the usual values on a substrate, so that with the narrow gaps their affinities came out 0.4 to 0.6 eV too large, while wide-gap BN's ionisation energy was 1.5 eV too small. Those tests were all without HSE06."}, "notes": ["Here k is in the reciprocal vectors of the layer's cell.", "The layer's other figures leave out spin–orbit coupling.", "The shortest contact between the crystal's layers is O–O.", "The layer was relaxed with about 14 Å of vacuum between its images, keeping its symmetry, and wasn't tested for distortions or unstable vibrations. Its cell is converged to about 0.3% by its stress, with any steps made between relaxations in fixed cells.", "The space group and the ground state are the bulk crystal's, as are the sizes of the errors in the later notes, though their warnings about the method hold for the layer too.", "The remaining notes are on the crystal's structure and ground state.", "In a wide-gap oxide of Ti, V, Nb, Ta, Mo or W, the gap in r²SCAN+rVV10 is typically 0 to 15% below the measured edge of absorption, by our tests."], "caution": "Some of these results are doubtful; see the notes after them.", "values": {"exfoliation_energy_meV_per_Å2": 15.7, "exfoliation_energy_meV_per_atom": 33, "exfoliation_energy_from_a_better_stacking_meV_per_Å2": 16.1, "layer_band_gap_eV": 4.04, "layer_gap_is_direct": false, "layer_least_direct_gap_eV": 4.19, "layer_valence_top_at": "a point near k = (0.21, −0.12)", "layer_conduction_bottom_at": "k = (0.5, −0.5)", "layer_band_gap_hse06_eV": 5.01, "layer_band_gap_with_spin_orbit_eV": 4.02, "layer_ionisation_energy_eV": 6.76, "layer_electron_affinity_eV": 2.72, "layer_magnetic_order": "none", "layer_thickness_between_outermost_nuclei_Å": 4.13, "layer_strain_when_freed_percent": 0.0, "layer_spacing_in_the_crystal_Å": 6.56, "shortest_contact_between_layers_Å": 3.14}, "structure": {"free_layer": {"layer_group_in_its_standard_setting": "c2/m11", "cell": {"a": 5.102, "b": 5.102, "gamma": 102.58}, "columns": ["element", "x", "y", "height_Å"], "atoms": [["Ta", 0.8192, 0.1808, -0.394], ["Ta", 0.1808, 0.8192, 0.394], ["As", 0.4218, 0.5782, -2.067], ["As", 0.5782, 0.4218, 2.067], ["O", 0.6337, 0.3663, -1.717], ["O", 0.0379, 0.9621, -1.208], ["O", 0.1544, 0.4732, -0.846], ["O", 0.5269, 0.8456, -0.846], ["O", 0.4732, 0.1544, 0.846], ["O", 0.8456, 0.5269, 0.846], ["O", 0.9621, 0.0379, 1.208], ["O", 0.3663, 0.6337, 1.717]], "relaxed_in": "r²SCAN+rVV10"}, "bulk_crystal": {"cell": {"a": 7.962, "b": 6.381, "c": 6.88, "beta": 107.61}, "sites": [["Ta", "4i", 0.1964, 0, 0.0593], ["As", "4i", 0.3386, 0, 0.6836], ["O", "4i", 0.0103, 0, 0.1843], ["O", "4i", 0.4352, 0, 0.2608], ["O", "8j", 0.1935, 0.3135, 0.1295]], "relaxed_in": "r²SCAN+rVV10", "starting_structure": "a calculated one from the Alexandria database"}}, "ground_state": {"method": "r²SCAN+rVV10", "program": "dft", "energy_above_hull_meV_per_atom": 43, "magnetic_order": "none"}, "notes_on_the_results": {"notes": ["By an estimate from runs of rigid layers, the crystal would gain 0.4 meV/Å² by sliding its layers to another stacking.", "Where the edges lie is less sure than the gap, since other valleys may come close.", "In HSE06, by the DFT code, at the same positions and without spin–orbit coupling, the layer's gap is 5.01 eV, indirect by 0.15 eV. The crystal's gap in HSE06 is 4.71 eV.", "In the DFT code's r²SCAN+rVV10, the layer's gap is 4.02 eV with spin–orbit coupling and 4.04 eV without.", "The remaining notes are on the crystal's structure and ground state.", "Another structure of this formula, one built by analogy with a form of BiTaO₄, in space group P-1, lies 18 meV per atom below the crystal."]}, "run_times": {"this_property": ["r²SCAN+rVV10 single point, 8 runs (12 atoms): from 6 s (25 k-points, cell with vacuum) to 14 s (5×5×5 k-mesh) on 4 vCPUs (AMD EPYC), summing to 63 s.", "r²SCAN+rVV10 single point, 42 runs (12 atoms, 5×5×5 k-mesh): 3 to 11 s each on 16 vCPUs, summing to 4.3 min.", "r²SCAN+rVV10 relaxation in a fixed cell, 3 runs (12 atoms, 25 k-points, cell with vacuum, 6 steps): 5 to 8 s each on 16 vCPUs, summing to 19 s.", "r²SCAN+rVV10 single point with band energies, 4 runs (12 atoms, cell with vacuum): from 6 s (25 k-points, bands at 44 k-points) to 8 s (24 k-points, bands at 50 k-points) on 16 vCPUs (AMD EPYC), summing to 28 s.", "HSE06 single point with band energies, 2 runs (12 atoms): 11 s (45 k-points, bands at 4 k-points) and 13 s (15 k-points, bands at 5 k-points, cell with vacuum) on 16 vCPUs (AMD EPYC).", "r²SCAN+rVV10+SOC single point with band energies (12 atoms, 15 k-points, bands at 15 k-points): 11 s on 16 vCPUs (AMD EPYC).", "Together these used 95 vCPU-minutes."]}}